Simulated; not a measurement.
{"formula": "Ru6ZnAl5", "space_group": "Immm", "property": "plasma frequency and Fermi velocity", "method": {"name": "r²SCAN", "program": "The DFT code and BoltzTraP2 26.3.1", "known_error": "In our tests on 28 metals, its plasma frequencies missed the measured ones by 13% in the median and were mostly too high, most of all in the magnets Fe and FeSn, at 1.7 and 2.6 times the measured."}, "notes": ["BoltzTraP2 interpolated the bands from 4232 irreducible k-points. The sums over the Fermi surface are at 300 K, without spin–orbit coupling. The plasma frequency is Drude's, unscreened. All electrons are taken to have one mean free path λ, which isn't calculated. Correlations that make electrons heavier are left out."], "structure": {"cell": {"a": 4.222, "b": 5.96, "c": 12.666}, "sites": [["Ru", "4g", 0, 0.2495, 0], ["Ru", "8l", 0, 0.2502, 0.3332], ["Zn", "2b", 0, 0.5, 0.5], ["Al", "2c", 0.5, 0.5, 0], ["Al", "4i", 0, 0, 0.1673], ["Al", "4j", 0.5, 0, 0.3336]], "relaxed_in": "r²SCAN", "starting_structure": "a calculated one from the Alexandria database"}, "values": {"plasma_frequency_eV": 6.04, "rms_fermi_velocity_1e5_m_per_s": 4.72, "resistivity_times_mean_free_path_1e-16_ohm_m2": 7.03, "lowest_plasma_frequency_eV": 5.69, "highest_plasma_frequency_eV": 6.42, "resistivity_times_mean_free_path_along_best_axis_1e-16_ohm_m2": 6.45, "resistivity_times_mean_free_path_along_worst_axis_1e-16_ohm_m2": 8.24}, "ground_state": {"method": "r²SCAN", "program": "dft", "energy_above_hull_meV_per_atom": 46, "magnetic_order": "none"}, "notes_on_the_results": {"notes": ["The plasma frequency is 6.42 eV along a, 5.99 along b and 5.69 along c, with a root mean square of 6.04. On their own k-mesh, these sums have 0.83 states per eV and atom at the Fermi level.", "The resistivity times λ is 6.45 × 10⁻¹⁶ Ω m² along a, 6.65 along b and 8.24 along c, with a harmonic mean of 7.03."]}, "run_times": {"this_property": ["r²SCAN single point with band energies, 13 runs (12 atoms, 320 k-points): from 6 s (bands at 93 k-points) to 34 s (bands at 1,058 k-points) on 16 vCPUs (AMD EPYC), summing to 4.0 min.", "BoltzTraP2, band interpolation and Boltzmann transport, 4 runs (12 atoms, 11 bands): from 8 s (93 irreducible k-points) to 19 s (1,513 irreducible k-points) on 4 vCPUs, summing to 49 s.", "BoltzTraP2, band interpolation and Boltzmann transport (12 atoms, 11 bands, 4,232 irreducible k-points): 67 s on 32 vCPUs (AMD EPYC).", "Together these used 1.7 vCPU-hours."]}}